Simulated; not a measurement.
{"step": "Rh(C2H4)2(acac)* → Rh(CH3C(O)CHC(CH2)O)(C2H4)2* + H*", "covered_by": "C2H5*, 8 in the cell, or 5.1 a nm²", "abbreviations": {"acac": "acetylacetonate, C5H7O2"}, "face": "Rh(111)", "about": "Part of a network of reactions for the thermal atomic layer deposition of Rh on itself. The slab was cut from the crystal at rev-vdW-DF2's lattice (a = 3.811 Å), and is 6.6 Å thick, with its lowest 50% of atoms held. In rev-vdW-DF2's tests of this slab with Cl, CO and an adatom, a finer k-mesh than the energies' moved an energy of adsorption by up to 0.01 eV (0.6%), a wider cell (where the site was the same) by 0.04 eV (2.1%), and more held layers by 0.06 eV (3.0%), where the percentages are of those energies' mean size. The clean slab has no moment in rev-vdW-DF2, but r²SCAN+rVV10 has a magnetic state that is 3 meV an atom lower, which isn't used.", "method": "Plane-wave PAW DFT in our DFT code. rev-vdW-DF2 made the structures and vibrations, from starts that learned potentials proposed, and r²SCAN+rVV10, optB88-vdW and RPBE are single points on those structures. optB88-vdW is close kin to rev-vdW-DF2, so their agreement shows little. RPBE has no dispersion, so it binds large fragments too weakly, to the slab and to each other. A star marks what is adsorbed. Energies are electronic, with no zero-point energy unless they say so. PET-MAD ran with D3 dispersion. The slab is Rh100, with its lowest 50 atoms held, in a cell of 1.57 nm² by 27.5 Å, with a dipole correction. Its k-mesh is 2×2 shifted for structures and 3×3 for energies, which are extrapolated from a Gaussian smearing of 0.2 eV. Each energy had a search for lower electronic states. rev-vdW-DF2's also tested for a magnet, and the other methods have spin only where it found one. In a bond or a structure the slab's atoms are marked (s) and the layer's (l), and z is from the slab's highest atom under the layer alone. Atoms count as bonded within 1.22 times the sum of their covalent radii plus 0.1 Å, and hollows of different stacking aren't told apart. Wavenumbers are with the slab held still, so by the reduced mass the stretch of a bond to one of its atoms is too low, by up to about half where that atom is much the lighter. The layer is held still too, so the stretch of a heavy atom's bond to one of its light atoms can be several times too low. The layer's copies are spectators, and whatever the equation names is added to them. Every structure has that same count, which stay whole on the slab but are arranged anew, and its energy is taken against the layer alone, as its own search arranged it, which needn't be the lowest way. What is added can squeeze the spectators into the rest of a small cell, which can cost more than on a wide face at this coverage. Only a metal atom that is added, bare or in a complex, may bond to spectators, and not if one of its ligands is their like. Any other bond to one counts as another species, and so as another step. Whether such a layer would form, or last at a process's temperature, isn't tested here. Each reactant and product is at its lowest found, in a cell of its own with the whole layer. But Rh(C2H4)2(acac)* was sought by landing the free molecule, so a lower form may lie behind a barrier. A path may pass through such a form, and the values still count from the given one.", "the_layer_alone_in_rev-vdW-DF2": {"copies_by_their_bonds": {"C to 1 Rh": 6, "C to 2 Rh; H to 1 Rh": 2}}, "search": "The learned potential PET-MAD began 18 scans and 40 guesses with the bonds half made, tried tops in 112 further arrangements of the spectators, and refined the lowest. DFT tried 1 of its lowest paths, and a lower one may exist. Moves between sites, of the spectators too, are taken to be faster than the step.", "known_errors": ["Against 15 barriers of small molecules on Ru, Rh, Ir and NiAl, derived from measurements (three are those of functionals that match molecular beams, one of them RPBE), the mean absolute error was 0.41 eV (46% of the mean size) in rev-vdW-DF2, 0.50 (55%) in r²SCAN+rVV10, 0.35 (39%) in optB88-vdW and 0.16 (18%) in RPBE. On average rev-vdW-DF2 put the 7 from the gas 0.56 eV (77%) too low, the 5 splittings on the surface 0.29 eV (31%) too low and the 3 recombinations 0.28 eV (22%) too high. In rev-vdW-DF2, 29 differences between them of over 0.2 eV (0.87 on average) were 58% off, and 86% had the right sign. So rev-vdW-DF2 missed our pass mark (0.2 eV and 25%, with differences under 50% off and 85% right in sign). RPBE met it. Trends between faces are barely tested. No measured case had a halogen, a precursor or a large ligand, or was on Mo or a silicide.", "In all 26 whole reactions that were checked against tabulated enthalpies (of metal halides, carbonyls and RuO₄), all four methods put the way from the gaseous precursor to the film too far uphill, by a mean 1.6 to 1.9 eV a molecule (47% to 57% of the mean size). Their spread doesn't show this error, and how it's shared among the steps is unknown.", "That check is of clean faces. Among spectators only two values were checked, water's binding among O on Ru and CO's barrier to burning among O on Rh (with 0.44 of a layer, against the measured 0.5), and the mean absolute error was 0.18 eV (20% of the mean size) in rev-vdW-DF2, 0.33 (37%) in r²SCAN+rVV10, 0.18 (21%) in optB88-vdW and 0.27 (30%) in RPBE. These are too few for a pass.", "A lower arrangement may exist. A fragment that is no step's reactant has seldom had such a start.", "Of 161 random states and tops on covered faces, a search twice as long from another seed found one lower by over 0.1 eV for 29 (18%), by 1.12 eV at most, and only a higher one for 25. It found one for 1 of the 2 that had none.", "In 14 random cases with no spin in the narrower cells, VASP's r²SCAN+rVV10 gave the saddles' heights over their two ends within 0.008 eV of this program's on average (1.0% of their mean size), and 0.04 eV at worst."], "outcome": "The top is a saddle that was converged on DFT's forces, with a negative curvature along its mode. DFT relaxations from its two sides gave the structures before and after it. Those could stop at 0.05 eV/Å, so either may be a shelf and no true minimum.", "top_above_the_reactants_eV": {"covered": {"rev-vdW-DF2": 1.45, "r²SCAN+rVV10": 1.3, "optB88-vdW": 1.56, "RPBE": 2.45, "range": "1.15 eV, 68% of their mean size (0.26 eV without RPBE)"}, "clean": {"rev-vdW-DF2": 0.45, "r²SCAN+rVV10": 0.39, "optB88-vdW": 0.54, "RPBE": 0.55}}, "top_above_the_free_molecule_eV": {"covered": {"rev-vdW-DF2": 0.76, "r²SCAN+rVV10": 0.51, "optB88-vdW": 0.59, "RPBE": 2.84, "range": "2.33 eV, 198% of their mean size (0.25 eV without RPBE)", "signs": "agree"}, "clean": {"rev-vdW-DF2": -2.02, "r²SCAN+rVV10": -2.73, "optB88-vdW": -1.94, "RPBE": 1.02}}, "rise_of_the_top_from_the_clean_face_eV": {"rev-vdW-DF2": 2.77, "r²SCAN+rVV10": 3.24, "optB88-vdW": 2.53, "RPBE": 1.81, "range": "1.43 eV, 55% of their mean size (0.71 eV without RPBE)", "signs": "agree"}, "rates": {"about": "By transition-state theory, at kT/h over the highest in free energy of the top and the two sides, with no tunnelling, diffusion or count of equivalent paths. Where two fragments meet, a constant is per site, and is to be multiplied by both coverages. The adsorbate's atoms vibrate harmonically on a rigid slab, with imaginary modes and those under 50 cm⁻¹ raised to that, which understates the entropy of what is loosely bound. They leave out the layer's own vibrations and the entropy of its arrangements. The products apart have no energy here, so no rise to them is counted.", "°C": [200, 300, 400], "forward": {"rev-vdW-DF2_zero_point_change_to_the_top_eV": -0.16, "rev-vdW-DF2_prefactor_over_the_top_at_300_°C_per_s": "5.6e+11", "log10_rate_constant_per_s": {"rev-vdW-DF2": [-2.0, 0.4, 2.1], "r²SCAN+rVV10": [-0.4, 1.7, 3.3], "optB88-vdW": [-3.1, -0.5, 1.3], "RPBE": [-12.6, -8.4, -5.3], "range": [12.2, 10.1, 8.6], "range_without_RPBE": [2.7, 2.2, 2.0]}}, "from_the_gas": {"about": "Of an ideal gas that is trapped at every collision, and then either leaves or takes this step, on 15 sites a nm². It assumes a free way to where the path begins, which may be a ready hole in the layer, so the real chance may be orders of magnitude lower.", "collisions_per_site_and_s_at_10_Pa": [5000.0, 4600.0, 4200.0], "log10_chance_per_collision_if_the_way_in_is_free": {"rev-vdW-DF2": [-13.1, -11.8, -10.8], "r²SCAN+rVV10": [-10.5, -9.6, -9.0], "optB88-vdW": [-11.4, -10.3, -9.6], "RPBE": [-35.3, -30.1, -26.4], "range": [24.8, 20.5, 17.4], "range_without_RPBE": [2.6, 2.2, 1.8]}}}, "in_rev-vdW-DF2": {"apart": {"Rh(C2H4)2(acac)*": "it lies clear of the slab"}, "along_the_path": {"before": {"eV_against_the_top_on_the_structures_mesh": -1.1, "parting_C14–H17_Å": 1.11, "bonded": "it lies clear of the slab"}, "top": {"eV_against_the_top_on_the_structures_mesh": 0.0, "parting_C14–H17_Å": 1.62, "bonded": "C to 1 Rh; H to 1 Rh"}, "after": {"eV_against_the_top_on_the_structures_mesh": -0.44, "parting_C14–H17_Å": 2.46, "bonded": "C to 1 Rh; H to 3 Rh"}}, "at_the_top": {"bonds_to_the_slab_Å": {"C14–Rh(s)": [2.31], "H17–Rh(s)": [1.65]}, "own_bonds_Å": {"Rh1–C2": 2.12, "Rh1–C5": 2.11, "C2–C5": 1.4, "Rh1–C8": 2.12, "Rh1–C11": 2.11, "C8–C11": 1.4, "C14–C18": 1.49, "Rh1–O19": 2.06, "C18–O19": 1.29, "C18–C20": 1.41, "C20–C22": 1.4, "C22–C23": 1.51, "Rh1–O27": 2.04, "C22–O27": 1.28}, "bader_charge_e": -0.13, "bader_charges_e": {"Rh1": 0.71, "C2": -0.07, "C5": -0.08, "C8": -0.08, "C11": -0.07, "C14": -0.14, "C18": 0.74, "O19": -1.1, "C20": -0.05, "C22": 0.74, "C23": 0.02, "O27": -1.1}, "work_function_eV": {"the_layer_alone": 4.28, "with_it": 4.28}, "wavenumbers_cm-1": "928i 31 35 54 60 74 77 95 100 125 132 165 182 189 217 231 240 255 279 294 347 414 420 431 450 483 505 569 603 664 685 719 722 748 790 801 806 909 926 931 932 942 948 969 981 996 1009 1014 1067 1182 1184 1192 1221 1232 1239 1345 1371 1396 1412 1419 1426 1431 1489 1499 1500 1509 1680 2947 2965 3006 3013 3016 3024 3028 3046 3078 3084 3091 3108 3113 3128", "to_the_nearest_spectators_Å": ["H16–H(l) 1.97", "H21–H(l) 2.09", "H10–H(l) 2.12"], "structure_Å": "Rh1 0.00 0.00 5.59; C2 0.38 -0.50 7.61; H3 -0.38 -1.15 8.05; H4 0.55 0.44 8.15; C5 1.38 -1.04 6.79; H6 2.34 -0.52 6.68; H7 1.41 -2.11 6.58; C8 -0.82 -1.84 4.92; H9 -0.31 -2.71 5.33; H10 -0.87 -1.79 3.83; C11 -1.76 -1.15 5.69; H12 -2.54 -0.55 5.21; H13 -2.00 -1.47 6.71; C14 -1.28 2.52 2.28; H15 -2.27 2.05 2.22; H16 -1.34 3.61 2.27; H17 -0.50 1.55 1.24; C18 -0.57 2.05 3.51; O19 -0.72 0.81 3.84; C20 0.14 3.01 4.25; H21 0.11 4.03 3.87; C22 0.92 2.80 5.39; C23 1.65 3.96 6.02; H24 2.71 3.70 6.17; H25 1.57 4.87 5.43; H26 1.22 4.14 7.02; O27 1.10 1.67 5.99; Rh(s) -0.69 2.68 0.06; H(l) -2.22 5.37 2.33; H(l) 0.17 5.59 2.49; H(l) -1.43 -2.97 2.15"}}, "notes": ["Rh(C2H4)2(acac)* is bound differently on the clean face (Rh to 2 Rh; C to 1 Rh (×3); O to 1 Rh (×2)), so the two faces' values are of unlike states.", "In RPBE the reactant lies above the free molecule at this structure, so barriers and rates from that state mean little there."], "doubts": ["Some of these results are doubtful; see the notes after them."], "notes_on_the_results": {"doubts": ["On PET-MAD 12 of 112 starts of Rh(C2H4)2(acac)* on the clean face broke up, so it may split as it lands. Its state is only the lowest that stayed whole."]}, "run_times": ["a search for a fragment's layers with the learned potential PET-MAD (212 atoms): 8,177 s on 16 vCPUs (AMD EPYC).", "anneals by molecular dynamics, and relaxations with a learned potential, and not DFT (156 atoms): 129 s on one shared H100.", "relaxations with a learned potential, and not DFT (156 atoms): 2 s on one shared H100.", "rev-vdW-DF2 relaxation of a slab in our DFT code, 4 runs (156 atoms): 274 to 561 s each on 16 vCPUs (AMD EPYC).", "rev-vdW-DF2 single point on a slab in our DFT code, with a search for lower electronic states, 2 runs (156 atoms): 95 to 1,201 s each on 16 vCPUs (AMD EPYC).", "a search for a fragment's poses with the learned potential PET-MAD (127 atoms): 2,050 s on 16 vCPUs (AMD EPYC).", "a search for a step's saddles with the learned potential PET-MAD, 2 runs (127 to 183 atoms): 1,677 to 4,535 s each on 16 vCPUs (AMD EPYC).", "a search for a fragment's poses among spectators with the learned potential PET-MAD (183 atoms): 2,463 s on 16 vCPUs (Intel Xeon).", "rev-vdW-DF2 search for a saddle and its ends in our DFT code, with the learned potential PET-MAD choosing the steps (183 atoms): 2,185 s on 16 vCPUs (AMD EPYC).", "a run of our DFT code that needed more memory, 2 runs (156 to 183 atoms): 573 to 1,095 s each on 16 vCPUs (AMD EPYC, Intel Xeon).", "rev-vdW-DF2 single point on a slab in our DFT code, with a search for lower electronic states, 2 runs (156 to 183 atoms): 525 to 807 s each on 32 vCPUs (AMD EPYC, Intel Xeon).", "r²SCAN+rVV10 single point on a slab in our DFT code, with a search for lower electronic states, 2 runs (156 to 183 atoms): 503 to 1,261 s each on 16 vCPUs (AMD EPYC, Intel Xeon).", "optB88-vdW single point on a slab in our DFT code, with a search for lower electronic states, 2 runs (156 to 183 atoms): 146 to 173 s each on 16 vCPUs (AMD EPYC).", "RPBE single point on a slab in our DFT code, with a search for lower electronic states, 2 runs (156 to 183 atoms): 116 to 317 s each on 16 vCPUs (AMD EPYC, Intel Xeon).", "rev-vdW-DF2 force constants of an adsorbate by finite differences in our DFT code, 5 runs (183 atoms): 1,472 to 4,781 s each on 16 vCPUs (AMD EPYC, Intel Xeon)."]}